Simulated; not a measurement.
{"formula": "Co2P5O15", "space_group": "P2/c", "property": "magnetic moments under pressure", "method": {"name": "r²SCAN+U (U = 2.3 eV on Co), from cells of slightly less and more volume with the shape and atoms relaxed, at 0 K", "program": "dft", "known_error": "In our tests of r²SCAN on three strongly magnetic metals, the net moment's fall with pressure was within 12% of the measured one in two of them, but three times too small in YFe₂, and in 29 crystals whose d ln m/d ln V was 1 or more, another meta-GGA found no magnetic order in half, and typically differed by a factor of two in the rest."}, "notes": ["The remaining notes are on the crystal's structure and ground state.", "r²SCAN+U can choose the wrong magnetic order, or give one to a crystal that really has none."], "caution": "Some of these results are doubtful; see the notes after them.", "values": {"log_moment_slope_with_log_volume": 0.02, "hydrostatic_bulk_modulus_GPa": 71.4}, "structure": {"cell": {"a": 5.236, "b": 7.953, "c": 13.302, "beta": 106.39}, "sites": [["Co", "4g", 0.0764, 0.21, 0.4727], ["P", "2e", 0, 0.4267, 0.25], ["P", "4g", 0.3554, 0.3242, 0.8916], ["P", "4g", 0.5097, 0.018, 0.3593], ["O", "2f", 0.5, 0.099, 0.25], ["O", "4g", 0.0669, 0.3351, 0.1633], ["O", "4g", 0.1607, 0.3022, 0.9531], ["O", "4g", 0.2001, 0.0099, 0.5838], ["O", "4g", 0.2468, 0.4489, 0.7965], ["O", "4g", 0.3556, 0.125, 0.4115], ["O", "4g", 0.3586, 0.1546, 0.8253], ["O", "4g", 0.3636, 0.3679, 0.5531]], "relaxed_in": "r²SCAN+U (U = 2.3 eV on Co)", "starting_structure": "a calculated one from the Materials Project"}, "ground_state": {"method": "r²SCAN+U", "program": "dft", "energy_above_hull_meV_per_atom": 29, "magnetic_order": "antiferromagnetic", "kind_of_order_is_decided_in_this_method": false}, "notes_on_the_results": {"notes": ["With 2% less and more volume (steps of 0.02 in ln V), and the shape and atoms relaxed, in the same magnetic order, the pressure changes by +1.48 and −1.38 GPa, which is a bulk modulus of 71.4 GPa. Each 1% of volume changes a by 0.25%, b by 0.58% and c by 0.26%, and the angles too.", "The integral of the spin density's size, which is 0.32 μB per atom, changes by −0.03% when squeezed and by +0.03% when stretched, so d ln m/d ln V is 0.02.", "Its elastic constants didn't settle whether the structure is mechanically stable, and these results are for it with its symmetry kept.", "The remaining notes are on the crystal's structure and ground state.", "The magnetic order is undecided, since the lowest states are too close to rank with confidence.", "The ground state's Fermi level lies about 0.2 eV above a gap of about 0.5 eV, with 2 electrons between them for every 44 atoms, and about 0.2 eV below a gap of about 2.3 eV, with 2 holes between them for every 44 atoms. A functional without exact exchange, or a high symmetry, can spread out a carrier that the real crystal traps.", "The crystal comes out as a metal with its U, which suits insulators: a U favours moments, and an order of charges or orbitals that would open a gap can be missed."]}, "run_times": {"this_property": ["r²SCAN+U relaxation in a fixed cell, 9 runs (44 atoms, 168 k-points, spin-polarised): from 3.6 min (4 steps) to 18 min (7 steps) on 16 vCPUs, summing to 1.7 h."]}}